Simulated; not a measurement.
{"material": "Co(0001) on LiF(001) (rock salt structure)", "family": "metal films on oxides and halides", "design": {"metal": "Co(0001)", "substrate": "LiF(001)"}, "interface": "Co(0001) on LiF(001) (rock salt structure)", "metal_structure": "hcp", "model": "A clean film on a clean face, at 0 K. It is strained to a common cell with at least six of its atoms to a layer, and never to a smaller one or a multiple of that, even where the two lattices match, so it usually meets the face at many different sites. The work of adhesion is the work to part them, or twice the metal's surface energy if that is less. The contact angle follows from it by the Young–Dupré equation.", "method": "r²SCAN+rVV10 with PAW at 450 eV, in the DFT code. The learned potential PET-MAD searched for the face's reconstruction and the film's placing, and DFT relaxed the lowest that it found, with the ceramic's lower half held and the film's outer layers rigid. There is no dipole correction. Each material's crystal and surface energy, and an insulator's band edges, were calculated once beforehand, and aren't among this design's timed runs.", "check_against_measurements": {"summary": "The work of adhesion was compared with published wetting, mostly read at second hand (Harding 1970, Ogino 1973, Li 1992, Gladkikh 2015, and others). Nearly all is of liquid drops, whose works were divided by 0.78, the median ratio of the liquids' measured tensions to the calculated surface energies. On 46 pairs, changes were 0.73 J/m² off, against 0.84 for predicting none, but changes of substrate alone were no better than predicting none, and Fe, Co and Ni on silica came out about 1 J/m² too low. So the least change is supported only for a change of metal. A single contact angle, fitted to all pairs, does better, at 0.60. Pairs that reacted in the laboratory were left out, though some are allowed here, such as Ti on MgO. The angle was not scored, and the height and the barrier are unchecked. Three pairs that were found later, on Y₂O₃ and BaTiO₃, were missed by 0.4 to 0.6 J/m², and leave those figures nearly as they are. Only 16 of the listed crystals were compared, so the rest are unchecked, as are films of Sb, Bi and compounds.", "properties": {"work of adhesion": {"bar": "missed, with an error in a change of 0.73 J/m² where at most 0.45 was allowed, and 73% of signs right where 80% were needed", "least_change_taken_as_resolved": "0.8 J/m²"}}, "failed": {"a work of adhesion's change between two substrates": "an error in a change of 0.68 J/m², against a bar of 0.45 and 0.60 for predicting no change"}}, "warnings": ["The pair was screened for reactions by a potential with no spin, which can miss this metal's."], "work_of_adhesion_J_per_m2": 0.39, "work_to_part_J_per_m2": 0.39, "work_to_part_before_sides_relax_J_per_m2": 0.42, "work_to_part_by_PET_MAD_J_per_m2": 0.34, "given_back_as_sides_relax_J_per_m2": {"film": 0.02, "ceramic": 0.01}, "contact_angle_degrees": 148, "metal_surface_energy_J_per_m2": 2.55, "ceramic_surface_energy_mean_of_both_faces_J_per_m2": 0.54, "first_layer_above_highest_ceramic_atom_angstrom": 2.78, "first_layer_to_nearest_ceramic_atom": {"Co–F": {"least_angstrom": 2.67, "mean_angstrom": 3.08, "film_atoms": 12, "film_atoms_near_the_least": 4, "near_means_within_angstrom": 0.35}, "Co–Li": {"least_angstrom": 3.01, "mean_angstrom": 3.13, "film_atoms": 12, "film_atoms_near_the_least": 12, "near_means_within_angstrom": 0.35}}, "in_the_top_angstrom_of_a_cell_of_the_bare_face": "1 F and 1 Li", "area_angstrom2": 63.1, "film_principal_strains": [0.0479, -0.0454], "angle_as_laid_between_film_shortest_in_plane_bond_and_face_shortest_repeat_degrees": 5.7, "k_mesh": [4, 3, 1], "electron_barrier_with_HSE06_edges_eV": 6.54, "ceramic_HSE06_gap_on_its_mesh_eV": 11.8, "barrier_range_over_the_middle_atoms_eV": 0.05, "barrier_definition": "The bulk's HSE06 conduction edge, lined up on the electrostatic potential at the slab's middle atoms, less the slab's r²SCAN+rVV10 Fermi level. The range is the span of those atoms' line-ups. That span is between single sites of a thin, relaxed slab, and isn't the mean's error. In 173 test designs the innermost atoms alone moved the mean by at most about 0.25 eV.", "bulk_HSE06_and_r2SCAN_edges_seconds_on_16_CPUs": 9, "structure_relaxed_by_PET_MAD": {"cell_angstrom": [[2.81, 5.619, 0.0], [-8.428, 5.619, 0.0], [0.0, 0.0, 27.586]], "elements": ["F", "F", "F", "F", "F", "F", "F", "F", "Li", "Li", "Li", "Li", "Li", "Li", "Li", "Li", "F", "F", "F", "F", "F", "F", "F", "F", "Li", "Li", "Li", "Li", "Li", "Li", "Li", "Li", "F", "F", "F", "F", "F", "F", "F", "F", "Li", "Li", "Li", "Li", "Li", "Li", "Li", "Li", "F", "F", "F", "F", "F", "F", "F", "F", "Li", "Li", "Li", "Li", "Li", "Li", "Li", "Li", "F", "F", "F", "F", "F", "F", "F", "F", "Li", "Li", "Li", "Li", "Li", "Li", "Li", "Li", "Co", "Co", "Co", "Co", "Co", "Co", "Co", "Co", "Co", "Co", "Co", "Co", "Co", "Co", "Co", "Co", "Co", "Co", "Co", "Co", "Co", "Co", "Co", "Co", "Co", "Co", "Co", "Co", "Co", "Co", "Co", "Co", "Co", "Co", "Co", "Co", "Co", "Co", "Co", "Co", "Co", "Co", "Co", "Co", "Co", "Co", "Co", "Co"], "positions_angstrom": [[-4.215, 7.026, 5.5], [-4.215, 9.835, 5.5], [-1.405, 4.216, 5.5], [-1.405, 7.026, 5.5], [-4.215, 4.216, 5.5], [-7.024, 7.026, 5.5], [1.404, 4.216, 5.5], [-1.405, 1.407, 5.5], [-5.619, 5.622, 5.559], [-5.619, 8.431, 5.559], [-2.809, 2.812, 5.559], [-2.809, 5.622, 5.559], [-2.809, 8.431, 5.559], [0.0, 0.003, 5.559], [0.0, 2.812, 5.559], [0.0, 5.622, 5.559], [-5.619, 5.621, 7.512], [-5.619, 8.43, 7.512], [-2.809, 2.812, 7.512], [-2.809, 5.621, 7.512], [-2.809, 8.43, 7.512], [0.0, 0.002, 7.512], [0.0, 2.812, 7.512], [0.0, 5.621, 7.512], [-4.214, 7.026, 7.5], [-4.214, 9.835, 7.5], [-1.404, 4.216, 7.5], [-1.404, 7.026, 7.5], [-4.214, 4.216, 7.5], [-7.023, 7.026, 7.5], [1.405, 4.216, 7.5], [-1.404, 1.407, 7.5], [-4.214, 7.024, 9.497], [-4.214, 9.833, 9.497], [-1.405, 4.214, 9.497], [-1.405, 7.024, 9.497], [-4.214, 4.214, 9.497], [-7.024, 7.024, 9.497], [1.405, 4.214, 9.497], [-1.405, 1.405, 9.497], [-5.619, 5.619, 9.497], [-5.619, 8.428, 9.497], [-2.81, 2.81, 9.497], [-2.81, 5.619, 9.497], [-2.81, 8.428, 9.497], [0.0, 0.0, 9.497], [0.0, 2.81, 9.497], [0.0, 5.619, 9.497], [-5.664, 5.659, 11.548], [-5.674, 8.448, 11.592], [-2.789, 2.796, 11.508], [-2.811, 5.622, 11.504], [-2.834, 8.447, 11.511], [2.811, 5.618, 11.585], [0.056, 2.791, 11.589], [0.044, 5.58, 11.544], [-4.212, 7.023, 11.499], [-4.213, 9.838, 11.506], [-1.413, 4.218, 11.495], [-1.412, 7.028, 11.478], [-4.213, 4.214, 11.48], [-7.025, 7.024, 11.402], [1.401, 4.215, 11.402], [-1.413, 1.401, 11.508], [-4.235, 7.034, 13.485], [-4.234, 9.878, 13.554], [-1.387, 4.211, 13.47], [-1.407, 7.032, 13.453], [-4.218, 4.215, 13.459], [-7.043, 7.067, 13.977], [1.421, 4.163, 13.979], [-1.39, 1.362, 13.531], [-5.575, 5.576, 13.532], [-5.566, 8.43, 13.58], [-2.824, 2.831, 13.484], [-2.809, 5.619, 13.491], [-2.799, 8.41, 13.486], [2.808, 5.625, 13.588], [-0.064, 2.809, 13.575], [-0.053, 5.665, 13.53], [-6.743, 11.97, 16.248], [-6.999, 9.63, 16.079], [-4.341, 12.834, 16.083], [-8.809, 13.337, 16.314], [-9.075, 11.004, 16.316], [-6.53, 14.29, 16.295], [-10.882, 14.728, 16.316], [-11.124, 12.392, 16.309], [-8.562, 15.676, 16.308], [-12.957, 16.097, 16.246], [-13.191, 13.776, 16.302], [-10.637, 17.062, 16.319], [-7.375, 13.166, 18.166], [-7.581, 10.816, 18.114], [-4.989, 14.108, 18.053], [-9.495, 14.586, 18.184], [-9.732, 12.238, 18.184], [-7.155, 15.513, 18.182], [-11.626, 15.994, 18.167], [-11.845, 13.656, 18.178], [-9.262, 16.934, 18.18], [-5.26, 11.786, 18.081], [-13.98, 15.063, 18.098], [-11.411, 18.337, 18.126], [-6.727, 11.93, 20.083], [-6.961, 9.588, 20.083], [-4.385, 12.866, 20.083], [-8.834, 13.334, 20.083], [-9.068, 10.993, 20.083], [-6.492, 14.271, 20.083], [-10.941, 14.739, 20.083], [-11.175, 12.398, 20.083], [-8.6, 15.676, 20.083], [-13.048, 16.144, 20.083], [-13.282, 13.803, 20.083], [-10.707, 17.08, 20.083], [-7.351, 13.178, 22.086], [-7.585, 10.837, 22.086], [-5.01, 14.115, 22.086], [-9.458, 14.583, 22.086], [-9.692, 12.242, 22.086], [-7.117, 15.52, 22.086], [-11.565, 15.988, 22.086], [-11.799, 13.647, 22.086], [-9.224, 16.924, 22.086], [-5.244, 11.774, 22.086], [-13.906, 15.051, 22.086], [-11.331, 18.329, 22.086]]}, "structure_relaxed_by_DFT": {"cell_angstrom": [[2.81, 5.619, 0.0], [-8.428, 5.619, 0.0], [0.0, 0.0, 27.586]], "elements": ["F", "F", "F", "F", "F", "F", "F", "F", "Li", "Li", "Li", "Li", "Li", "Li", "Li", "Li", "F", "F", "F", "F", "F", "F", "F", "F", "Li", "Li", "Li", "Li", "Li", "Li", "Li", "Li", "F", "F", "F", "F", "F", "F", "F", "F", "Li", "Li", "Li", "Li", "Li", "Li", "Li", "Li", "F", "F", "F", "F", "F", "F", "F", "F", "Li", "Li", "Li", "Li", "Li", "Li", "Li", "Li", "F", "F", "F", "F", "F", "F", "F", "F", "Li", "Li", "Li", "Li", "Li", "Li", "Li", "Li", "Co", "Co", "Co", "Co", "Co", "Co", "Co", "Co", "Co", "Co", "Co", "Co", "Co", "Co", "Co", "Co", "Co", "Co", "Co", "Co", "Co", "Co", "Co", "Co", "Co", "Co", "Co", "Co", "Co", "Co", "Co", "Co", "Co", "Co", "Co", "Co", "Co", "Co", "Co", "Co", "Co", "Co", "Co", "Co", "Co", "Co", "Co", "Co"], "positions_angstrom": [[-4.215, 7.026, 5.5], [-4.215, 9.835, 5.5], [-1.405, 4.216, 5.5], [-1.405, 7.026, 5.5], [-4.215, 4.216, 5.5], [-7.024, 7.026, 5.5], [1.404, 4.216, 5.5], [-1.405, 1.407, 5.5], [-5.619, 5.622, 5.559], [-5.619, 8.431, 5.559], [-2.809, 2.812, 5.559], [-2.809, 5.622, 5.559], [-2.809, 8.431, 5.559], [0.0, 0.003, 5.559], [0.0, 2.812, 5.559], [0.0, 5.622, 5.559], [-5.619, 5.621, 7.512], [-5.619, 8.43, 7.512], [-2.809, 2.812, 7.512], [-2.809, 5.621, 7.512], [-2.809, 8.43, 7.512], [0.0, 0.002, 7.512], [0.0, 2.812, 7.512], [0.0, 5.621, 7.512], [-4.214, 7.026, 7.5], [-4.214, 9.835, 7.5], [-1.404, 4.216, 7.5], [-1.404, 7.026, 7.5], [-4.214, 4.216, 7.5], [-7.023, 7.026, 7.5], [1.405, 4.216, 7.5], [-1.404, 1.407, 7.5], [-4.214, 7.024, 9.497], [-4.214, 9.833, 9.497], [-1.405, 4.214, 9.497], [-1.405, 7.024, 9.497], [-4.214, 4.214, 9.497], [-7.024, 7.024, 9.497], [1.405, 4.214, 9.497], [-1.405, 1.405, 9.497], [-5.619, 5.619, 9.497], [-5.619, 8.428, 9.497], [-2.81, 2.81, 9.497], [-2.81, 5.619, 9.497], [-2.81, 8.428, 9.497], [0.0, 0.0, 9.497], [0.0, 2.81, 9.497], [0.0, 5.619, 9.497], [-5.631, 5.627, 11.482], [-5.632, 8.434, 11.494], [-2.802, 2.806, 11.474], [-2.808, 5.618, 11.472], [-2.815, 8.432, 11.473], [2.808, 5.617, 11.497], [0.013, 2.807, 11.495], [0.014, 5.609, 11.487], [-4.216, 7.024, 11.482], [-4.217, 9.834, 11.483], [-1.402, 4.214, 11.483], [-1.403, 7.023, 11.479], [-4.215, 4.214, 11.479], [-7.025, 7.024, 11.491], [1.406, 4.213, 11.485], [-1.402, 1.403, 11.487], [-4.22, 7.027, 13.452], [-4.222, 9.845, 13.48], [-1.397, 4.21, 13.457], [-1.401, 7.024, 13.447], [-4.216, 4.214, 13.446], [-7.026, 7.034, 13.542], [1.41, 4.204, 13.577], [-1.397, 1.393, 13.477], [-5.62, 5.612, 13.439], [-5.616, 8.426, 13.456], [-2.809, 2.817, 13.428], [-2.81, 5.619, 13.428], [-2.81, 8.419, 13.428], [2.812, 5.622, 13.462], [0.0, 2.807, 13.458], [0.002, 5.626, 13.447], [-6.734, 11.955, 16.338], [-6.96, 9.616, 16.236], [-4.353, 12.874, 16.267], [-8.836, 13.329, 16.39], [-9.078, 10.994, 16.394], [-6.516, 14.286, 16.363], [-10.914, 14.762, 16.385], [-11.154, 12.413, 16.383], [-8.592, 15.68, 16.382], [-13.002, 16.148, 16.328], [-13.229, 13.809, 16.366], [-10.668, 17.1, 16.388], [-7.428, 13.188, 18.293], [-7.653, 10.846, 18.266], [-5.083, 14.135, 18.235], [-9.546, 14.595, 18.298], [-9.778, 12.251, 18.305], [-7.205, 15.527, 18.3], [-11.659, 16.011, 18.291], [-11.886, 13.667, 18.3], [-9.309, 16.94, 18.302], [-5.317, 11.8, 18.251], [-14.008, 15.081, 18.236], [-11.43, 18.357, 18.262], [-6.666, 11.935, 20.32], [-6.9, 9.594, 20.32], [-4.324, 12.872, 20.32], [-8.773, 13.34, 20.32], [-9.007, 10.999, 20.32], [-6.431, 14.276, 20.32], [-10.88, 14.745, 20.32], [-11.114, 12.403, 20.32], [-8.539, 15.681, 20.32], [-12.987, 16.149, 20.32], [-13.221, 13.808, 20.32], [-10.646, 17.086, 20.32], [-7.29, 13.184, 22.323], [-7.524, 10.842, 22.323], [-4.949, 14.12, 22.323], [-9.397, 14.588, 22.323], [-9.631, 12.247, 22.323], [-7.056, 15.525, 22.323], [-11.504, 15.993, 22.323], [-11.738, 13.652, 22.323], [-9.163, 16.93, 22.323], [-5.183, 11.779, 22.323], [-13.845, 15.057, 22.323], [-11.27, 18.334, 22.323]]}, "run_times": ["search of a film's placings with PET-MAD (128 atoms): 137 s on 16 vCPUs (AMD EPYC).", "r²SCAN+rVV10 relaxation of a slab (128 atoms): 717 s on 60 vCPUs (AMD EPYC).", "r²SCAN+rVV10 relaxation of a slab, 4 runs (48 to 80 atoms): 36 to 520 s each on 16 vCPUs (AMD EPYC, Intel Xeon).", "r²SCAN+rVV10 levels of a slab (128 atoms): 115 s on 60 vCPUs (AMD EPYC)."]}